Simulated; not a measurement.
{"formula": "FrAcSe2", "space_group": "R-3m", "property": "spin–orbit splittings at the band edges", "method": {"name": "r²SCAN with spin–orbit coupling", "program": "dft", "known_error": "In our tests on 11 semiconductors with no atom heavier than tellurium, r²SCAN's split-off energies were typically 5% under the measured ones (in Carrier and Wei, arXiv:cond-mat/0403409), while its gaps are usually too narrow, and its spin splittings have had only one test against measurement (Sakano et al., arXiv:1205.3005)."}, "notes": ["The bands, and so the gap, were made self-consistent with spin–orbit coupling, with no atom moved.", "The crystal has an inversion, which with time reversal keeps every level twofold, so no band's spins are split.", "Coordinates of k are in the reciprocal axes of the conventional cell.", "The remaining notes are on the crystal's structure and ground state.", "Nearly all the compounds of Fr from which the hull is built are copies of like elements' compounds, so a missing competing phase is likelier than usual.", "The gap in r²SCAN+rVV10 is typically 20 to 30% too narrow, by our tests.", "With spin–orbit coupling a gap in r²SCAN+rVV10 is usually too narrow, so it needn't be nearer the real one than the gap without."], "structure": {"cell": {"a": 4.605, "c": 25.56}, "sites": [["Fr", "3a", 0, 0, 0], ["Ac", "3b", 0, 0, 0.5], ["Se", "6c", 0, 0, 0.2314]], "relaxed_in": "r²SCAN+rVV10", "starting_structure": "a guess, made by putting other elements into another crystal's structure, with its cell estimated from like compounds, by learned potentials and a fit to DFT's volumes"}, "values": {"r²SCAN_gap_without_the_coupling_eV": 2.75, "r²SCAN_gap_with_the_coupling_eV": 2.6, "valence_top_at": "Γ", "conduction_bottom_at": "zone-boundary point k = (0, 0.5, 1)", "valence_spin_splitting_meV": 0, "valence_spin_splitting_coefficient_α_eV_Å": 0, "conduction_spin_splitting_meV": 0, "conduction_spin_splitting_coefficient_α_eV_Å": 0}, "ground_state": {"method": "r²SCAN+rVV10", "program": "dft", "energy_above_hull_meV_per_atom": 0, "magnetic_order": "none"}, "notes_on_the_results": {"notes": ["Without the coupling, neither edge is a threefold level that lies clear of the other bands, so no split-off energy is given."]}, "run_times": {"this_property": ["r²SCAN single point, 2 runs (4 atoms): 12 s (64 k-points) and 17 s (256 k-points) on 4 vCPUs (Intel Xeon).", "r²SCAN single point with band energies, 3 runs (4 atoms, 64 k-points): from 12 s (bands at 49 k-points) to 17 s (bands at 32 k-points) on 4 vCPUs (Intel Xeon), summing to 41 s.", "r²SCAN+SOC single point with band energies (4 atoms, 64 k-points, with a search for the band edges over many further k-points): 70 s on 16 vCPUs (Intel Xeon).", "Together these used 23 vCPU-minutes."]}}